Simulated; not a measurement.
{"formula": "Sn2Ta2O7", "space_group": "Fd-3m", "property": "the band gap in the modified Becke–Johnson potential, a semilocal stand-in for a hybrid", "method": {"name": "the mBJ potential, starting from the crystal as relaxed in r²SCAN", "program": "VASP 6.6.1", "run_in": "mBJ", "in_general": "Tran and Blaha's potential (2009) is made for gaps. It is self-consistent on the ground state's structure and magnetic order, without spin–orbit coupling. In our tests against measured gaps, it erred by 0.2 eV without bias for 29 common s–p semiconductors, where r²SCAN was 0.55 too low. mBJ averaged 0.7 too low for wide-gap insulators, 0.4 for empty d shells and 1.3 for copper(I). Open d shells can be far off. VASP gives the potential and its levels, and our own scripts find the band edges.", "caveats": ["The authors of mBJ fitted its two parameters to the measured band gaps of 23 solids, and this crystal may have been among them."]}, "values": {"band_gap_in_mBJ_in_eV": 1.67, "excess_of_the_least_direct_gap_over_the_band_gap_in_mBJ_in_eV": 0.2}, "structure": {"origin_choice": 2, "cell": {"a": 10.629}, "sites": [["Sn", "16c", 0, 0, 0], ["Ta", "16d", 0.5, 0.5, 0.5], ["O", "8a", 0.125, 0.125, 0.125], ["O", "48f", 0.4377, 0.125, 0.125]], "relaxed_in": "r²SCAN", "starting_structure": "a calculated one from the Materials Project"}, "notes_on_the_results": {"notes": ["Band gap in mBJ, by VASP, on the structure that r²SCAN gave: 1.67 eV, indirect, from L to Γ. The least direct gap is 1.87 eV, at L.", "The potential's strength c, which follows from the cell's mean of |∇ρ|/ρ, is 1.38. Becke and Johnson's own potential has c = 1.", "Band gap in r²SCAN itself, by our DFT code in the ground state: 1.65 eV, indirect, from L to Γ."]}, "run_times": {"this_calculation": ["VASP, mBJ ground state and band-edge search (22 atoms, 3×3×3 k-mesh): 2.0 min on 16 vCPUs (Intel Xeon)."]}}